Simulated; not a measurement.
{"formula": "CrMn5Co6", "space_group": "Immm", "property": "relaxed structure and formation energy", "method": {"name": "r²SCAN", "program": "dft", "known_error": "On magnetic metals in our tests, it missed measured formation enthalpies by 0.08 eV per atom and volumes by 2% on average. Its competing phases and elements may have used any of our builds. Put on one zero, their energies agreed within 0.13 meV per atom in nine of ten, but about one magnetic run in fifty ended in another state."}, "notes": ["A learned potential took the relaxation's first steps, and DFT finished it. No distortion of lower symmetry was looked for, except any that an order of spins or orbitals brings, so the crystal may be unstable against one.", "The hull is built from a list of measured and predicted phases of these elements, in the same method. Most of those were relaxed by a learned potential and then loosely by DFT, which in a few left the potential's cell as it was.", "In our tests the cohesive energies of 22 transition metals missed by 0.4 eV per atom on average, and a compound carries its elements' errors in proportion.", "The states at the Fermi level are averaged over about 0.1 eV.", "A label such as Mn1 counts that element's sites, in the structure's order.", "Our list of phases has no other structure of this formula, so none was compared.", "r²SCAN puts the magnetic metals Cr, Fe and Co too low in energy beside many of their compounds, so one that has been made can seem unstable, most of all where that element is among its competing phases. In our tests, the formation energies of CoSb, Co₂P, Zr₂Co, HfCo₂, FeGe, FeSi and Cr₃Si lay about 0.1 to 0.2 eV per atom above measured ones, but those of Pt's alloys with Cr or Fe (CrPt₃, FePt, FePt₃ and Fe₃Pt) lay about as far below.", "r²SCAN can give a metal moments that are too large, or that the real one lacks, and can choose the wrong order.", "r²SCAN's large moments on Mn made several metals' volumes over 5% too large in our tests."], "values": {"formation_energy_eV_per_atom": -0.085, "energy_above_hull_meV_per_atom": 78, "cohesive_energy_eV_per_atom": 4.08, "band_gap_eV": 0.0, "states_at_fermi_level_per_eV_per_atom": 0.49, "unenhanced_sommerfeld_coefficient_mJ_per_K2_per_mol_of_atoms": 1.16, "density_g_per_cm3": 8.0, "volume_Å3_per_atom": 11.77, "magnetic_order": "ferrimagnetic", "kind_of_order_is_decided_in_this_method": true, "net_moment_μB_per_formula_unit": 22.55, "dimensions_of_bonding": 3, "is_polar": false, "nearest_neighbours_Å": {"Cr–Co": 2.44, "Mn–Co": 2.47}, "neighbours": {"Cr": "8 Co (4 at 2.44 and 4 at 2.46 Å) and 6 Mn (2 at 2.87 and 4 at 2.89 Å)", "Mn1": "8 Co (4 at 2.47 and 4 at 2.51 Å), 4 Mn at 2.86 Å and 2 Cr at 2.87 Å", "Mn2": "8 Co at 2.50 Å and 6 Mn (2 at 2.84, 2 at 2.86 and 2 at 2.87 Å)", "Mn3": "8 Co (4 at 2.47 and 4 at 2.49 Å), 4 Mn (2 at 2.84 and 2 at 2.87 Å) and 2 Cr at 2.89 Å", "Co1": "2 Cr at 2.46 Å, 6 Mn (2 at 2.49, 2 at 2.50 and 2 at 2.51 Å) and 5 Co (1 at 2.80 and 4 at 2.84 Å)", "Co2": "1 Cr at 2.44 Å, 7 Mn (3 at 2.47, 1 at 2.49 and 3 at 2.50 Å) and 6 Co at 2.82 to 2.92 Å"}, "lowest_mixture_of_other_formulas": [{"formula": "MnCo2", "space_group": "Cmmm", "share_of_atoms": 0.583, "formation_energy_eV_per_atom": -0.151, "structure_is_from": "our own calculations"}, {"formula": "Mn2Co", "space_group": "I4/mmm", "share_of_atoms": 0.333, "formation_energy_eV_per_atom": -0.227, "structure_is_from": "our own calculations"}, {"formula": "Cr", "share_of_atoms": 0.083}], "energy_above_that_mixture_meV_per_atom": 78}, "structure": {"cell": {"a": 4.056, "b": 5.743, "c": 12.13}, "sites": [["Cr", "2a", 0, 0, 0], ["Mn", "2d", 0.5, 0, 0.5], ["Mn", "4i", 0, 0, 0.3336], ["Mn", "4j", 0.5, 0, 0.1695], ["Co", "4h", 0, 0.2564, 0.5], ["Co", "8l", 0, 0.2458, 0.1638]], "relaxed_in": "r²SCAN", "before_relaxation": {"source": "a calculated one from the Alexandria database", "space_group": "Immm", "cell": {"a": 4.034, "b": 5.715, "c": 12.122}, "sites": [["Cr", "2a", 0, 0, 0], ["Mn", "2d", 0.5, 0, 0.5], ["Mn", "4i", 0, 0, 0.333], ["Mn", "4j", 0.5, 0, 0.1666], ["Co", "4h", 0, 0.2539, 0.5], ["Co", "8l", 0, 0.2479, 0.1649]]}}, "notes_on_the_results": {"notes": ["The formation energy is relative to antiferromagnetic bcc Cr, antiferromagnetic δ-Mn (lower in r²SCAN than its usual form) and ferromagnetic fcc Co (lower in r²SCAN than its usual form)."]}, "run_times": {"relaxation_and_ground_state": ["The learned potential PET-OMat, first guess at the structure, which DFT may not use (12 atoms): 11 s on 4 vCPUs (AMD EPYC).", "r²SCAN single point (12 atoms, 64 k-points, spin-polarised): 5.0 min on 4 vCPUs (Intel Xeon).", "r²SCAN single point, 2 runs (12 atoms, spin-polarised, light settings): 1.8 min (320 k-points) and 2.0 min (243 k-points) on 16 vCPUs (AMD EPYC).", "r²SCAN relaxation, 3 runs (spin-polarised): from 11 s (12 atoms, 243 k-points, 5 steps) to 87 s (24 atoms, 140 k-points, 13 steps) on 16 vCPUs, summing to 2.4 min.", "r²SCAN single point, 70 runs (spin-polarised): from 5 s to 1.9 min (both of those: 12 atoms, 320 k-points, light settings) on 16 vCPUs, summing to 34 min.", "r²SCAN single point, 5 runs (12 atoms, 243 k-points, spin-polarised, light settings): 30 to 44 s each on 4 vCPUs (Intel Xeon), summing to 3.0 min.", "r²SCAN single point, with its SCF unconverged (12 atoms, 243 k-points, spin-polarised, light settings): 8.1 min on 4 vCPUs (Intel Xeon).", "r²SCAN single point with band energies (12 atoms, 576 k-points, bands at 249 k-points, spin-polarised): 86 s on 16 vCPUs (Intel Xeon).", "Together these used 12 vCPU-hours."]}}